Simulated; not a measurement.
{"formula": "Y4SiS3", "space_group": "I4/mmm", "property": "plasma frequency and Fermi velocity", "method": {"name": "r²SCAN", "program": "The DFT code and BoltzTraP2 26.3.1", "known_error": "In our tests on 28 metals, its plasma frequencies missed the measured ones by 13% in the median and were mostly too high, most of all in the magnets Fe and FeSn, at 1.7 and 2.6 times the measured."}, "notes": ["BoltzTraP2 interpolated the bands from 114 irreducible k-points. The sums over the Fermi surface are at 300 K, without spin–orbit coupling. The plasma frequency is Drude's, unscreened. All electrons are taken to have one mean free path λ, which isn't calculated. Correlations that make electrons heavier are left out."], "structure": {"cell": {"a": 5.614, "c": 11.264}, "sites": [["Y", "4c", 0, 0.5, 0], ["Y", "4e", 0, 0, 0.247], ["Si", "2a", 0, 0, 0], ["S", "2b", 0, 0, 0.5], ["S", "4d", 0, 0.5, 0.25]], "relaxed_in": "r²SCAN", "starting_structure": "a calculated one from the Materials Project"}, "values": {"plasma_frequency_eV": 4.47, "rms_fermi_velocity_1e5_m_per_s": 7.38, "resistivity_times_mean_free_path_1e-16_ohm_m2": 18.9, "lowest_plasma_frequency_eV": 3.93, "highest_plasma_frequency_eV": 4.72, "resistivity_times_mean_free_path_along_best_axis_1e-16_ohm_m2": 17.2, "resistivity_times_mean_free_path_along_worst_axis_1e-16_ohm_m2": 23.5}, "ground_state": {"method": "r²SCAN", "program": "dft", "energy_above_hull_meV_per_atom": 0, "magnetic_order": "none"}, "notes_on_the_results": {"notes": ["The plasma frequency is 4.72 eV in the ab plane and 3.93 along c, with a root mean square of 4.47. On their own k-mesh, these sums have 0.31 states per eV and atom at the Fermi level.", "The resistivity times λ is 17.2 × 10⁻¹⁶ Ω m² in the ab plane and 23.5 along c, with a harmonic mean of 18.9."]}, "run_times": {"this_property": ["r²SCAN single point with band energies, 2 runs (8 atoms, 245 k-points): 15 s (bands at 46 k-points) and 15 s (bands at 114 k-points) on 4 vCPUs (AMD EPYC).", "r²SCAN single point with band energies (8 atoms, 245 k-points, bands at 320 k-points): 16 s on 16 vCPUs (AMD EPYC).", "BoltzTraP2, band interpolation and Boltzmann transport, 2 runs (8 atoms, 4 bands): 7 s (46 irreducible k-points) and 7 s (114 irreducible k-points) on 4 vCPUs (AMD EPYC).", "Together these used 7.2 vCPU-minutes."]}}